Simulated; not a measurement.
{"material": "amorphous P₁₀As₈Se₆₆Te₁₆", "family": "selector and phase-change alloys", "design": {"base": "Se", "second": "As", "second_percent": 8, "third": "P", "third_percent": 10, "fourth": "Te", "fourth_percent": 16}, "nominal_atomic_percent": {"As": 8.0, "P": 10.0, "Se": 66.0, "Te": 16.0}, "method": "One cell of this glass, which learned potentials quenched from the melt and DFT then relaxed. One cell's values scatter about the glass's. The melts were cooled under a load, which was chosen to bring six trial glasses near their measured densities. So fast a quench leaves more disorder than a real glass has, and the composition may really crystallise or unmix. VASP then calculated the cells in r²SCAN+rVV10 at one k-point, without spin. A cell counts as relaxed if no force is over 0.15 eV/Å. A learned potential proposes how the ions follow a strain or a field, and directions in which it slides are pinned. That can leave one cell's modulus a fifth too high. The moduli are Voigt's averages, an upper bound. Neighbours are counted within 0.4 Å of the sum of their covalent radii but not across four-membered rings, and their means are over the atoms. The mean bond length averages each kind of bond's median. The formation energy is from the elements' crystals and molecules, whose runs had their own cutoff and k-meshes, with no correction. The electrons' responses are plain r²SCAN's. The spectrum is of independent electrons on a finer mesh, with the empty bands raised by HSE06's shift. Tauc's line is fitted where α is 100,000 to 400,000 per cm. The index is at 1550 nm, from that spectrum alone. The index leaves out the defects' absorption, below the Tauc gap or under 0.25 eV in r²SCAN. A nearly gapless cell's index can be a fifth from the others'.", "check_against_measurements": {"summary": "Against measurements on chalcogenide films and glasses, this method's mean error, and its root-mean-square error in a change, were: density 3% low and 4% (32 cases, and 1 with no value); Young's modulus 14% low and 20% (32 cases); index 7% high and 11% (18 cases); dielectric constant κ 4% high and 24% (8 cases, and 2 with no value); Tauc gap 22% low and 29% (27 cases). Over amorphous materials of all sorts, they were 1% high and 2% for 50 bond lengths, and 1% high and 13% for 53 coordination numbers. Between like materials the Tauc gap did no better than predicting no change. There were too few cases to judge dielectric constant κ. No formation energy or thermal conductivity was compared.", "properties": {"density": {"bar": "met", "least_change_taken_as_resolved": "10%"}, "Young's modulus": {"bar": "missed, with an error in a change of 20%, against a bar of 13% and 44% for predicting no change", "least_change_taken_as_resolved": "22%"}, "refractive index": {"bar": "missed, with an error in a change of 11%, against a bar of 3.5% and 22% for predicting no change", "least_change_taken_as_resolved": "13%"}, "mean bond length": {"bar": "missed, with an error in a change of 2.7% among films, against a bar of 2% and 22% for predicting no change", "least_change_taken_as_resolved": "4%"}, "mean coordination number": {"bar": "missed, with an error in a change of 13% (15% among films), against a bar of 10% and 69% for predicting no change", "least_change_taken_as_resolved": "17%"}}, "failed": {"Tauc gap, between like materials": "an error in a change of 29%, against a bar of 9% and 24% for predicting no change"}}, "atoms_in_the_cell": {"As": 8, "P": 10, "Se": 66, "Te": 16}, "density_g_per_cm3": 4.476, "youngs_modulus_gpa": 15.901, "mean_coordination": 2.26, "mean_bond_length_angstrom": 2.445, "formation_energy_ev_per_atom": 0.047, "refractive_index": 3.149, "tauc_gap_ev": 1.167, "bulk_modulus_gpa": 12.713, "shear_modulus_gpa": 6.156, "hse06_gap_between_levels_at_gamma_ev": 1.365, "failures": ["It gave no response to a field. Its Born charges missed their sum rule by over 0.1 e an atom, as a stalled run's can, and it is left out."], "structure_from_the_learned_potential": {"cubic_cell_side_angstrom": 14.457, "positions_angstrom": {"As": [[8.891, 12.513, 10.381], [0.034, 3.648, 9.306], [9.626, 9.113, 9.504], [11.236, 9.416, 13.791], [1.428, 13.83, 5.17], [8.192, 10.878, 2.307], [1.482, 12.479, 11.066], [9.078, 1.921, 11.397]], "P": [[5.83, 11.649, 4.843], [2.612, 13.051, 7.717], [7.498, 3.978, 4.336], [10.606, 4.934, 4.457], [6.446, 0.59, 3.068], [9.824, 7.966, 6.154], [11.982, 12.387, 11.521], [3.522, 0.68, 3.076], [2.897, 10.683, 13.454], [12.847, 13.092, 4.126]], "Se": [[12.283, 6.69, 9.203], [5.953, 11.686, 2.502], [6.566, 5.643, 5.575], [7.851, 10.732, 9.174], [13.918, 13.448, 11.999], [3.785, 0.055, 8.896], [4.304, 9.914, 4.518], [0.881, 3.759, 7.069], [9.194, 4.315, 11.067], [2.759, 12.713, 14.082], [5.312, 6.126, 0.044], [2.326, 9.757, 1.02], [3.401, 3.707, 1.604], [14.168, 0.327, 3.504], [7.028, 5.043, 13.225], [11.4, 1.688, 12.131], [7.734, 14.113, 8.99], [6.224, 8.246, 0.275], [6.596, 4.601, 7.695], [7.51, 10.248, 5.455], [8.291, 10.962, 14.325], [11.392, 6.313, 6.12], [5.735, 1.88, 11.526], [11.208, 12.69, 9.429], [0.226, 2.192, 12.645], [4.374, 11.639, 8.056], [1.159, 10.21, 12.054], [12.155, 10.142, 11.603], [3.836, 1.333, 12.711], [5.833, 4.241, 11.358], [11.723, 13.91, 5.852], [3.057, 8.597, 10.354], [10.704, 4.478, 0.031], [12.38, 3.142, 0.952], [13.877, 11.229, 4.649], [8.14, 14.116, 5.6], [2.813, 13.013, 3.205], [2.813, 1.325, 5.162], [11.139, 9.567, 6.92], [2.13, 5.939, 12.453], [1.134, 7.84, 9.138], [13.658, 1.337, 9.152], [10.776, 13.424, 12.988], [8.436, 8.559, 11.573], [11.34, 9.148, 3.409], [12.504, 3.683, 4.534], [7.942, 0.137, 14.423], [6.464, 1.614, 0.988], [9.14, 1.522, 9.02], [9.318, 3.348, 5.526], [8.601, 7.372, 8.149], [2.023, 1.795, 1.679], [13.066, 8.036, 0.086], [7.78, 4.671, 2.376], [4.783, 9.962, 12.639], [11.427, 12.771, 2.372], [10.221, 7.708, 1.869], [6.037, 8.396, 7.57], [10.128, 7.481, 12.79], [4.614, 3.426, 7.908], [3.538, 4.67, 3.731], [12.155, 4.332, 8.985], [5.999, 2.302, 4.584], [0.064, 6.983, 4.637], [8.692, 0.26, 3.382], [0.775, 12.143, 8.769]], "Te": [[13.638, 9.511, 2.223], [0.355, 4.554, 13.68], [11.596, 4.332, 12.005], [2.877, 5.394, 8.183], [2.015, 1.374, 10.836], [13.601, 4.862, 2.588], [9.576, 11.957, 5.982], [3.608, 9.44, 6.937], [14.29, 6.622, 11.066], [7.731, 8.176, 2.517], [4.998, 7.02, 9.565], [2.24, 7.148, 0.947], [6.496, 12.57, 13.534], [13.219, 11.928, 0.787], [2.4, 7.067, 3.886], [13.931, 1.266, 6.609]]}}, "structure_relaxed_by_dft": {"cubic_cell_side_angstrom": 14.468, "positions_angstrom": {"As": [[8.797, 12.543, 10.346], [0.05, 3.27, 9.092], [9.493, 9.208, 9.497], [11.418, 9.578, 13.567], [1.513, 13.528, 5.116], [8.177, 10.879, 2.36], [1.411, 12.534, 10.672], [8.87, 2.163, 11.398]], "P": [[5.743, 11.659, 4.72], [2.345, 12.954, 7.536], [7.696, 3.707, 4.292], [10.669, 4.715, 4.607], [6.284, 0.363, 3.225], [9.478, 7.709, 6.179], [11.951, 12.44, 11.32], [3.527, 0.645, 3.084], [3.061, 10.918, 13.057], [12.828, 13.229, 3.903]], "Se": [[12.43, 6.554, 9.352], [5.895, 11.569, 2.376], [6.849, 5.398, 5.579], [7.689, 10.762, 9.132], [13.884, 13.535, 11.7], [2.968, 0.146, 8.747], [4.413, 9.805, 4.502], [1.111, 3.841, 7.05], [9.339, 4.498, 10.934], [2.937, 13.021, 13.419], [5.509, 6.068, 0.039], [2.301, 9.998, 0.556], [3.435, 3.856, 2.148], [14.205, 0.351, 3.237], [6.894, 4.295, 13.758], [11.201, 1.617, 12.034], [7.497, 14.181, 9.074], [6.809, 8.024, 0.087], [6.869, 4.337, 7.674], [7.523, 10.352, 5.416], [8.389, 10.969, 14.405], [11.107, 6.132, 6.346], [5.248, 1.729, 11.76], [11.05, 12.729, 9.257], [14.42, 2.684, 12.91], [4.218, 11.69, 7.897], [1.274, 10.325, 11.732], [12.291, 10.206, 11.355], [3.593, 1.972, 13.369], [6.099, 3.936, 11.543], [11.728, 14.199, 5.622], [3.16, 8.527, 10.274], [10.719, 4.566, 14.325], [12.481, 3.569, 1.037], [13.728, 11.36, 4.621], [8.176, 14.165, 5.66], [2.945, 12.958, 2.99], [2.885, 1.051, 5.255], [10.839, 9.39, 6.657], [2.24, 6.122, 12.839], [1.259, 7.56, 9.193], [13.432, 1.132, 8.736], [10.704, 13.227, 12.878], [8.514, 8.723, 11.669], [11.509, 9.303, 3.55], [12.771, 3.858, 4.648], [7.879, 0.264, 14.454], [6.097, 1.267, 1.121], [8.919, 1.553, 9.062], [9.519, 2.909, 5.417], [8.475, 7.286, 8.335], [1.978, 2.026, 1.92], [13.162, 8.181, 14.437], [8.08, 4.464, 2.359], [4.941, 10.135, 12.328], [11.411, 12.824, 2.169], [10.348, 7.487, 2.653], [6.076, 8.234, 7.685], [10.252, 7.607, 12.785], [4.874, 3.181, 8.01], [3.319, 4.574, 4.41], [12.296, 4.21, 8.889], [6.081, 2.194, 4.665], [0.107, 7.188, 4.975], [8.547, 14.43, 3.292], [0.575, 11.836, 8.468]], "Te": [[13.711, 9.689, 2.056], [0.153, 4.845, 14.406], [11.708, 4.141, 11.907], [3.081, 5.109, 8.349], [2.008, 2.793, 11.465], [13.504, 5.746, 3.081], [9.494, 11.995, 6.058], [3.605, 9.369, 6.957], [14.32, 6.561, 11.216], [7.763, 8.143, 2.5], [5.182, 6.938, 9.77], [2.531, 7.408, 0.6], [6.648, 12.596, 13.507], [13.328, 12.104, 0.664], [2.552, 6.995, 4.302], [14.007, 1.038, 6.196]]}}, "run_times": ["melt and quench on a learned NEP in LAMMPS, and an anneal on PET-MAD-S 1.6, 6 runs (100 atoms): 688 to 1,345 s each on 4 vCPUs (AMD EPYC, Intel Xeon).", "r²SCAN+rVV10 relaxation in VASP, 6 runs (100 atoms): 894 to 1,771 s each on 16 vCPUs (AMD EPYC).", "r²SCAN response to a field in VASP, 4 runs (100 atoms): 1,353 to 6,742 s each on 16 vCPUs (AMD EPYC, Intel Xeon).", "r²SCAN+rVV10 force constants in VASP, 3 runs (100 atoms): 607 to 935 s each on 16 vCPUs (AMD EPYC).", "r²SCAN+rVV10 elastic constants in VASP, 6 runs (100 atoms): 871 to 1,468 s each on 16 vCPUs (AMD EPYC, Intel Xeon).", "HSE06 levels in VASP, 4 runs (100 atoms): 235 to 352 s each on 16 vCPUs (AMD EPYC).", "r²SCAN optical spectrum in VASP, 4 runs (100 atoms): 544 to 699 s each on 16 vCPUs (AMD EPYC, Intel Xeon)."]}